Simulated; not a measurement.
{"formula": "V6Cr2Ga", "space_group": "C2/m", "property": "magnetic ground state among collinear orders", "method": {"name": "r²SCAN", "program": "dft", "known_error": "On metals of V to Ni other than oxides and halides in our tests, it told rightly whether a magnet has a net moment or is an antiferromagnet in 82 of 96, made strong magnets' net moments 14% too large on average, and gave moments to 13 of 22 that have no magnetic order. Its competing phases and elements may have used any of our builds. Put on one zero, their energies agreed within 0.13 meV per atom in nine of ten, but about one magnetic run in fifty ended in another state."}, "notes": ["The moments are spins alone, and a site's is that within a sphere whose radius is about 0.4 of its atom's shortest bond.", "A label such as V1 counts that element's sites, in the structure's order.", "r²SCAN puts the magnetic metals Cr, Fe and Co too low in energy beside many of their compounds, so one that has been made can seem unstable, most of all where that element is among its competing phases.", "Plain r²SCAN's moments in the antiferromagnetic metals that we tested were about right where the measured ones are large, but 1 to 2 μB too high where those are about 2 μB or less. Plain r²SCAN also gives moments, small or large, to many metals that have no magnetic order."], "caution": "Some of these results are doubtful; see the notes after them.", "structure": {"cell": {"a": 12.258, "b": 4.199, "c": 4.996, "beta": 111.1}, "sites": [["V", "4i", 0.2255, 0, 0.106], ["V", "4i", 0.3361, 0, 0.6711], ["V", "4i", 0.4399, 0, 0.2329], ["Cr", "4i", 0.1142, 0, 0.5632], ["Ga", "2a", 0, 0, 0]], "relaxed_in": "r²SCAN", "starting_structure": "a calculated one from the Alexandria database"}, "values": {"magnetic_order": "antiferromagnetic", "kind_of_order_is_decided_in_this_method": true, "net_moment_μB_per_formula_unit": 0.0, "site_moments_μB": {"V1": [0.27, -0.27], "V2": [1.04, -1.04], "V3": [0.98, -0.98], "Cr": [1.76, -1.76]}, "list_of_orders": [{"order": "the ground state's order (spins opposed in all of the V3–V3 pairs at 2.45 Å, none of the V1–V1 pairs at 2.50 Å, all of the Cr–V3 pairs at 2.51 Å and all of the V1–V3 pairs at 2.53 Å)", "energy_meV_per_magnetic_atom": -4.5}, {"order": "spins opposed in none of the V3–V3 pairs at 2.45 Å, none of the V1–V1 pairs at 2.50 Å, all of the Cr–V3 pairs at 2.51 Å and all of the V1–V3 pairs at 2.53 Å", "energy_meV_per_magnetic_atom": 0}, {"order": "spins opposed in all of the V3–V3 pairs at 2.45 Å, all of the V1–V1 pairs at 2.50 Å, all of the Cr–V3 pairs at 2.51 Å and all of the V1–V3 pairs at 2.53 Å", "energy_meV_per_magnetic_atom": 13.3}]}, "ground_state": {"method": "r²SCAN", "program": "dft", "energy_above_hull_meV_per_atom": 96}, "notes_on_the_results": {"notes": ["By their coarse meshes of k-points, the list's energies can be several meV off.", "Spins are opposed in all of the Cr–V3 pairs at 2.52 Å and in all of the V3–V3 pairs at 2.54 Å.", "This is the lowest state found from 59 collinear starts. The list's distances and energies, per magnetic atom, are from rougher runs with fewer k-points, on the structure relaxed from parallel spins. With the two compared states relaxed and with the full k-points, this state lies 12.9 meV per magnetic atom below the state that parallel spins led to. Some spins of a parallel start turned over by themselves, so there is no relaxed parallel state to compare with. The list leaves out further states, from +15.0 up. The atoms that count as magnetic here are 2/3 of the V and all of the Cr."]}}